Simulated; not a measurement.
{"formula": "TiSnO4", "space_group": "Cm", "property": "Bader charges", "method": {"name": "r²SCAN, with Bader's analysis of the density", "program": "our DFT code", "known_error": "In our tests on over 100 crystals, our DFT code's and VASP's mean charges of an element differed by 0.01 e in the median, and by about 0.3 e at most, in perchlorates, where our DFT code's match a calculation with all the electrons."}, "notes": ["Sites are numbered by element in the order of the structure's list, and are given only where an element's atoms differ by 0.05 e or more.", "A Bader charge is not an oxidation state: in a salt it's usually smaller, and in an alloy it also counts how the atoms share the space.", "Our own script averages the atoms' charges, and gives any maximum of the density on a bond between two like atoms of a non-metal or metalloid to those atoms.", "The values leave out spin–orbit coupling.", "The remaining notes are on the crystal's structure and ground state.", "The gap in r²SCAN is typically 20 to 30% too narrow, by our tests."], "values": {"mean_charges_e": {"Ti": 2.38, "Sn": 2.62, "O": -1.25}, "charges_of_unlike_sites_e": {"O1": -1.16, "O2": -1.23, "O3": -1.27, "O4": -1.27, "O5": -1.28, "O6": -1.22, "O7": -1.27, "O8": -1.27, "O9": -1.25}, "mean_basin_volumes_Å3": {"Ti": 7.0, "Sn": 9.8, "O": 12.8}}, "structure": {"cell": {"a": 9.078, "b": 6.603, "c": 7.346, "beta": 112.33}, "sites": [["Ti", "2a", 0, 0, 0], ["Ti", "2a", 0.02, 0, 0.5073], ["Ti", "2a", 0.3414, 0, 0.8175], ["Sn", "2a", 0.343, 0, 0.317], ["Sn", "2a", 0.6761, 0, 0.1499], ["Sn", "2a", 0.6811, 0, 0.6532], ["O", "2a", 0.1153, 0, 0.7772], ["O", "2a", 0.2446, 0, 0.5303], ["O", "2a", 0.4383, 0, 0.1052], ["O", "2a", 0.5667, 0, 0.8463], ["O", "2a", 0.7909, 0, 0.4534], ["O", "2a", 0.9136, 0, 0.1893], ["O", "4b", 0.0144, 0.297, 0.4802], ["O", "4b", 0.1692, 0.1922, 0.1442], ["O", "4b", 0.351, 0.3019, 0.829]], "relaxed_in": "r²SCAN", "starting_structure": "a calculated one from the Materials Project"}, "ground_state": {"method": "r²SCAN", "program": "our DFT code", "energy_above_hull_meV_per_atom": 34, "magnetic_order": "none"}, "notes_on_the_results": {"notes": ["The remaining notes are on the crystal's structure and ground state.", "Another structure of this formula, one from the Materials Project in space group Cmmm, lies 9 meV per atom below the crystal."]}, "run_times": {"this_property": ["Our DFT code, r²SCAN single point with Bader charges (18 atoms, 192 k-points): 11 s on 16 vCPUs (AMD EPYC)."]}}